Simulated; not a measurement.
{"formula": "C9H13NO10", "space_group": "P-1", "property": "Bader charges", "method": {"name": "r²SCAN+rVV10, with Bader's analysis of the density", "program": "our DFT code", "known_error": "In our tests on over 100 crystals, our DFT code's and VASP's mean charges of an element differed by 0.01 e in the median, and by about 0.3 e at most, in perchlorates, where our DFT code's match a calculation with all the electrons."}, "notes": ["Sites are numbered by element in the order of the structure's list, and are given only where an element's atoms differ by 0.05 e or more.", "A Bader charge is not an oxidation state: in a salt it's usually smaller, and in an alloy it also counts how the atoms share the space.", "Our own script averages the atoms' charges, and gives any maximum of the density on a bond between two like atoms of a non-metal or metalloid to those atoms.", "The remaining notes are on the crystal's structure and ground state.", "In a crystal of molecules, the gap in r²SCAN+rVV10 was typically 35 to 45% narrower than by G₀W₀ in our tests."], "values": {"mean_charges_e": {"C": 0.89, "H": 0.45, "O": -1.25, "N": -1.36}, "charges_of_unlike_sites_e": {"C1": 1.71, "C2": 1.78, "C3": 0.47, "C4": 0.5, "C5": 1.75, "C6": 0.03, "C7": 0.02, "C8": 0.0, "C9": 1.77, "H1": 0.66, "H2": 0.66, "H3": 0.66, "H4": 0.65, "H5": 0.54, "H6": 0.16, "H7": 0.18, "H8": 0.63, "H9": 0.15, "H10": 0.09, "H11": 0.12, "H12": 0.64, "H13": 0.66}, "mean_basin_volumes_Å3": {"C": 7.9, "H": 3.1, "O": 16.4, "N": 13.3}}, "structure": {"cell": {"a": 6.627, "b": 9.437, "c": 9.724, "alpha": 84.3, "beta": 82.8, "gamma": 74.45}, "sites": [["C", "2i", 0.0449, 0.0434, 0.2003], ["C", "2i", 0.183, 0.9295, 0.1007], ["C", "2i", 0.2404, 0.4138, 0.9918], ["C", "2i", 0.2601, 0.2868, 0.7919], ["C", "2i", 0.2755, 0.2451, 0.3689], ["C", "2i", 0.2838, 0.5332, 0.9121], ["C", "2i", 0.3047, 0.4036, 0.7077], ["C", "2i", 0.3159, 0.5282, 0.7683], ["C", "2i", 0.4307, 0.1317, 0.2771], ["H", "2i", 0.0698, 0.2508, 0.5311], ["H", "2i", 0.1451, 0.9399, 0.6292], ["H", "2i", 0.1578, 0.7209, 0.2918], ["H", "2i", 0.1686, 0.5659, 0.3756], ["H", "2i", 0.1961, 0.2071, 0.9907], ["H", "2i", 0.2147, 0.4076, 0.104], ["H", "2i", 0.2497, 0.1853, 0.7543], ["H", "2i", 0.2584, 0.7731, 0.4825], ["H", "2i", 0.2895, 0.6291, 0.9624], ["H", "2i", 0.3295, 0.3962, 0.5962], ["H", "2i", 0.3492, 0.6219, 0.7052], ["H", "2i", 0.3541, 0.9082, 0.454], ["H", "2i", 0.3799, 0.8879, 0.8963], ["O", "2i", 0.033, 0.1748, 0.1781], ["O", "2i", 0.0508, 0.0165, 0.6936], ["O", "2i", 0.1373, 0.6715, 0.3861], ["O", "2i", 0.1896, 0.1802, 0.4756], ["O", "2i", 0.216, 0.7957, 0.1349], ["O", "2i", 0.241, 0.3776, 0.3401], ["O", "2i", 0.2518, 0.9883, 0.9879], ["O", "2i", 0.3116, 0.8409, 0.529], ["O", "2i", 0.4548, -0.0006, 0.3051], ["O", "2i", 0.4779, 0.8079, 0.8288], ["N", "2i", 0.2296, 0.2955, 0.9298]], "relaxed_in": "r²SCAN+rVV10", "starting_structure": "a measured one from the Crystallography Open Database"}, "ground_state": {"method": "r²SCAN+rVV10", "program": "our DFT code", "energy_above_hull_meV_per_atom": 132, "magnetic_order": "none"}, "notes_on_the_results": {"notes": ["The remaining notes are on the crystal's structure and ground state.", "Its volume ends 9% smaller than in the measured structure from which it began. The calculation leaves out thermal and zero-point expansion."]}, "run_times": {"this_property": ["Our DFT code, r²SCAN+rVV10 single point with Bader charges (66 atoms, 72 k-points): 46 s on 16 vCPUs (Intel Xeon)."]}}